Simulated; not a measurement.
{"formula": "C2H20CuLi2N6O22P6", "space_group": "P-1", "property": "Bader charges", "method": {"name": "r²SCAN+U+rVV10 (U = 3 eV on Cu), with Bader's analysis of the density", "program": "our DFT code", "known_error": "In our tests on over 100 crystals, our DFT code's and VASP's mean charges of an element differed by 0.01 e in the median, and by about 0.3 e at most, in perchlorates, where our DFT code's match a calculation with all the electrons."}, "notes": ["Sites are numbered by element in the order of the structure's list, and are given only where an element's atoms differ by 0.05 e or more.", "A Bader charge is not an oxidation state: in a salt it's usually smaller, and in an alloy it also counts how the atoms share the space.", "Our own script averages the atoms' charges, and gives any maximum of the density on a bond between two like atoms of a non-metal or metalloid to those atoms.", "The remaining notes are on the crystal's structure and ground state.", "In our tests on ten oxides and oxychlorides of divalent Cu, the gap in r²SCAN with a U missed measured ones by 0.4 eV on average, and was from 1.0 too narrow to 0.4 too wide.", "r²SCAN+U+rVV10 can choose the wrong magnetic order, or give one to a crystal that really has none."], "caution": "The crystal's structure or ground state is in some doubt; see the notes after the results.", "values": {"mean_charges_e": {"Li": 0.91, "Cu": 1.37, "C": 1.85, "P": 3.87, "O": -1.5, "N": -1.33, "H": 0.55}, "charges_of_unlike_sites_e": {"O1": -1.6, "O2": -1.51, "O3": -1.5, "O4": -1.56, "O5": -1.61, "O6": -1.57, "O7": -1.6, "O8": -1.56, "O9": -1.24, "O10": -1.21, "O11": -1.56, "H1": 0.49, "H2": 0.5, "H3": 0.48, "H4": 0.5, "H5": 0.5, "H6": 0.63, "H7": 0.64, "H8": 0.51, "H9": 0.61, "H10": 0.6}, "mean_basin_volumes_Å3": {"Li": 3.0, "Cu": 8.9, "C": 4.3, "P": 2.9, "O": 16.9, "N": 16.9, "H": 2.5}}, "structure": {"cell": {"a": 7.352, "b": 9.262, "c": 9.325, "alpha": 85.75, "beta": 72.22, "gamma": 71.16}, "sites": [["Li", "2i", 0.3203, 0.4438, 0.3541], ["Cu", "1a", 0, 0, 0], ["C", "2i", 0.2558, 1.004, 0.4563], ["P", "2i", 0.0732, 0.4852, 0.7124], ["P", "2i", 0.1755, 0.7067, 0.1584], ["P", "2i", 0.2332, 0.676, 0.8442], ["O", "2i", 0.027, 0.3376, 0.7992], ["O", "2i", 0.0458, 0.8103, 0.8782], ["O", "2i", 0.1165, 0.8768, 0.1461], ["O", "2i", 0.1219, 0.3916, 0.2768], ["O", "2i", 0.1792, 0.5258, 0.8236], ["O", "2i", 0.2217, 0.4317, 0.5637], ["O", "2i", 0.2979, 0.6269, 0.9954], ["O", "2i", 0.2992, 0.6393, 0.2607], ["O", "2i", 0.3151, 0.0121, 0.8672], ["O", "2i", 0.3851, 0.2281, 0.0095], ["O", "2i", 0.4127, 0.6851, 0.721], ["N", "2i", 0.2074, 0.0665, 0.3342], ["N", "2i", 0.2629, 0.0918, 0.56], ["N", "2i", 0.2989, 0.8543, 0.474], ["H", "2i", 0.1555, 0.1816, 0.3279], ["H", "2i", 0.1783, 0.0038, 0.2644], ["H", "2i", 0.2425, 0.2045, 0.5438], ["H", "2i", 0.2933, 0.0483, 0.6566], ["H", "2i", 0.2984, 0.7855, 0.3944], ["H", "2i", 0.2785, 0.2858, 0.0958], ["H", "2i", 0.3273, 0.0975, 0.9164], ["H", "2i", 0.3464, 0.8042, 0.5626], ["H", "2i", 0.4183, 0.9239, 0.888], ["H", "2i", 0.4202, 0.3048, 0.9406]], "relaxed_in": "r²SCAN+U+rVV10 (U = 3 eV on Cu)", "starting_structure": "a measured one from the Crystallography Open Database"}, "ground_state": {"method": "r²SCAN+U+rVV10", "program": "our DFT code", "energy_above_hull_meV_per_atom": 35, "magnetic_order": "ferromagnetic", "kind_of_order_is_decided_in_this_method": false}, "notes_on_the_results": {"notes": ["The remaining notes are on the crystal's structure and ground state.", "The lowest calculated mixture of competing phases rests on the fitted energy of Cu, with which that metal's compounds are usually off by 0.1 eV for each of its atoms, and seldom by over 0.3. Alloys and other metal-rich compounds of Cu are left out in r²SCAN+U+rVV10, and one of them might lower the mixture.", "The magnetic order is undecided, since the lowest states are too close to rank with confidence. The spins lie 7.4 Å or more apart and hardly couple, so they would be paramagnetic at all but the lowest temperatures."]}, "run_times": {"this_property": ["Our DFT code, r²SCAN+U+rVV10 single point with Bader charges (59 atoms, 80 k-points, spin-polarised): 3.4 min on 16 vCPUs (AMD EPYC)."]}}